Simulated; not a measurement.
{"material": "amorphous Si₆₄Mg₃₆ oxynitride with 34% N", "family": "silicate glasses and oxynitrides", "design": {"base": "Si", "second": "Mg", "second_percent": 36, "third": null, "third_percent": 0, "fourth": null, "fourth_percent": 0, "nitrogen": 34}, "nominal_atomic_percent": {"Mg": 14.99, "N": 19.84, "O": 38.52, "Si": 26.65}, "method": "One cell of this glass, which learned potentials quenched from the melt and DFT then relaxed. One cell's values scatter about the glass's. Springs kept the hot anions from pairing. So fast a quench leaves more disorder than a real glass has, and the composition may really crystallise or unmix. VASP then calculated the cells in r²SCAN+rVV10 at one k-point, without spin. A cell counts as relaxed if no force is over 0.15 eV/Å. A learned potential proposes how the ions follow a strain or a field, and directions in which it slides are pinned. That can leave one cell's modulus a fifth too high. The moduli are Voigt's averages, an upper bound. Neighbours are counted within 1.32 times the cation's usual distance to its three nearest anions, and their means are over the cations. The mean bond length averages each kind of bond's median. The formation energy is from the elements' crystals and molecules, whose runs had their own cutoff and k-meshes, with no correction. The electrons' responses are plain r²SCAN's. The spectrum is of independent electrons on a finer mesh, with the empty bands raised by HSE06's shift. Tauc's line is fitted where α is 30,000 to 200,000 per cm, and no gap is given where it ends well below the cells' lowest transitions. The index is at 633 nm, from ε∞ in a finite field, with that spectrum's dispersion.", "check_against_measurements": {"summary": "Against measurements on dense films and bulk glasses of oxides and oxynitrides, this method's mean error, and its root-mean-square error in a change, were: density 1% low and 5% (45 cases); Young's modulus 18% low and 21% (29 cases); index 1% high and 3% (34 cases); dielectric constant κ 3% low and 37% (76 cases); Tauc gap 13% low and 23% (31 cases, and 1 with no value). Over amorphous materials of all sorts, they were 1% high and 2% for 50 bond lengths, and 1% high and 13% for 53 coordination numbers. No formation energy or thermal conductivity was compared.", "properties": {"density": {"bar": "met", "least_change_taken_as_resolved": "12%"}, "Young's modulus": {"bar": "missed, with an error in a change of 21% (23% among films), against a bar of 11% and 64% for predicting no change", "least_change_taken_as_resolved": "26%"}, "refractive index": {"bar": "missed, with an error in a change of 4.1% among films, against a bar of 3.5% and 19% for predicting no change", "least_change_taken_as_resolved": "7%"}, "dielectric constant κ": {"bar": "missed, with an error in a change of 37% (45% among films), against a bar of 15% and 90% for predicting no change", "least_change_taken_as_resolved": "45%"}, "Tauc gap": {"bar": "missed, with an error in a change of 23%, against a bar of 9% and 39% for predicting no change", "least_change_taken_as_resolved": "26%"}, "mean bond length": {"bar": "missed, with an error in a change of 2.7% among films, against a bar of 2% and 22% for predicting no change", "least_change_taken_as_resolved": "4%"}, "mean coordination number": {"bar": "missed, with an error in a change of 13% (15% among films), against a bar of 10% and 69% for predicting no change", "least_change_taken_as_resolved": "17%"}}}, "atoms_in_the_cell": {"Mg": 15, "N": 20, "O": 39, "Si": 27}, "density_g_per_cm3": 2.798, "youngs_modulus_gpa": 121.965, "mean_coordination": 4.286, "mean_bond_length_angstrom": 1.842, "formation_energy_ev_per_atom": -2.269, "static_dielectric_constant": 8.008, "refractive_index": 1.728, "tauc_gap_ev": 4.938, "bulk_modulus_gpa": 80.83, "shear_modulus_gpa": 48.844, "electronic_dielectric_constant": 2.925, "hse06_gap_between_levels_at_gamma_ev": 4.435, "failures": [], "structure_from_the_learned_potential": {"cubic_cell_side_angstrom": 10.657, "positions_angstrom": {"Mg": [[0.56, 0.111, 0.654], [1.837, 9.226, 7.313], [0.12, 7.815, 10.118], [2.049, 3.317, 1.953], [0.193, 9.998, 3.479], [6.615, 1.898, 4.21], [4.341, 4.14, 4.728], [4.195, 6.554, 1.932], [8.488, 8.016, 2.831], [5.641, 4.255, 7.264], [8.199, 3.48, 2.297], [0.396, 2.135, 8.069], [7.879, 9.201, 5.59], [4.064, 6.781, 6.887], [4.351, 4.618, 10.097]], "N": [[0.828, 5.974, 1.542], [10.563, 7.986, 3.364], [2.219, 1.201, 1.698], [9.656, 1.917, 6.34], [9.253, 4.268, 0.778], [2.463, 2.783, 8.153], [4.998, 6.22, 8.827], [4.431, 10.605, 1.835], [6.889, 6.243, 6.992], [5.159, 3.001, 8.952], [5.508, 2.783, 5.789], [3.167, 6.821, 0.132], [1.504, 8.18, 5.614], [4.692, 0.614, 7.645], [3.543, 0.73, 9.826], [8.64, 1.918, 3.627], [7.094, 8.847, 1.304], [9.116, 7.172, 0.835], [0.815, 5.991, 9.484], [7.034, 0.432, 5.833]], "O": [[7.456, 4.999, 9.335], [3.61, 4.892, 6.508], [6.226, 0.493, 9.838], [4.606, 2.502, 0.919], [8.836, 10.316, 7.596], [9.253, 7.587, 5.752], [1.053, 8.755, 1.062], [7.23, 1.869, 7.82], [8.698, 4.963, 5.439], [7.319, 7.66, 9.408], [4.805, 8.912, 9.671], [9.519, 6.086, 7.725], [0.916, 4.543, 7.107], [9.724, 0.138, 1.926], [2.31, 9.653, 3.54], [0.342, 8.987, 8.509], [6.957, 7.919, 4.446], [5.055, 8.36, 2.799], [4.162, 8.049, 5.153], [1.868, 0.424, 6.583], [3.672, 3.785, 2.954], [2.53, 7.272, 3.082], [7.723, 2.604, 10.237], [6.821, 0.222, 2.828], [5.053, 5.967, 3.934], [10.575, 0.751, 9.431], [2.262, 2.951, 5.497], [9.822, 3.76, 8.835], [3.366, 1.047, 4.298], [0.422, 5.893, 4.879], [2.474, 4.208, 0.269], [6.318, 3.256, 2.817], [0.674, 1.135, 4.351], [5.223, 5.021, 1.158], [10.588, 3.525, 4.131], [8.901, 9.866, 4.071], [9.092, 9.363, 10.096], [9.151, 5.46, 2.991], [3.089, 7.928, 8.111]], "Si": [[4.999, 3.679, 2.004], [1.071, 7.562, 2.197], [8.041, 8.238, 0.098], [9.903, 4.955, 4.36], [2.374, 3.85, 6.882], [9.962, 2.096, 4.691], [2.656, 8.266, 4.417], [0.116, 7.49, 4.972], [9.751, 5.734, 1.379], [5.887, 9.674, 2.056], [8.5, 0.357, 2.975], [2.08, 1.326, 5.306], [3.104, 0.27, 2.884], [9.865, 10.065, 8.853], [6.701, 6.351, 8.693], [3.72, 1.137, 0.786], [3.817, 1.931, 8.569], [1.85, 5.709, 0.103], [8.589, 3.983, 9.957], [8.491, 6.213, 6.482], [8.329, 1.027, 6.807], [5.829, 1.371, 6.611], [0.022, 5.146, 8.336], [3.947, 7.478, 9.438], [5.456, 7.492, 4.152], [4.864, 10.446, 9.198], [6.518, 2.034, 9.341]]}}, "structure_relaxed_by_dft": {"cubic_cell_side_angstrom": 10.635, "positions_angstrom": {"Mg": [[0.565, 0.132, 0.641], [1.838, 9.213, 7.314], [0.112, 7.798, 10.091], [2.013, 3.331, 1.967], [0.193, 9.973, 3.463], [6.596, 1.898, 4.194], [4.335, 4.136, 4.708], [4.186, 6.543, 1.941], [8.476, 8.003, 2.823], [5.642, 4.233, 7.226], [8.179, 3.484, 2.299], [0.414, 2.109, 8.031], [7.877, 9.181, 5.582], [4.06, 6.771, 6.895], [4.347, 4.588, 10.069]], "N": [[0.83, 5.951, 1.556], [10.541, 7.966, 3.354], [2.213, 1.214, 1.705], [9.645, 1.917, 6.326], [9.271, 4.229, 0.783], [2.457, 2.802, 8.141], [4.98, 6.212, 8.832], [4.416, 10.585, 1.818], [6.862, 6.192, 6.98], [5.154, 2.996, 8.915], [5.491, 2.772, 5.763], [3.145, 6.828, 0.158], [1.493, 8.179, 5.608], [4.68, 0.601, 7.625], [3.525, 0.734, 9.801], [8.624, 1.92, 3.622], [7.075, 8.806, 1.311], [9.103, 7.141, 0.811], [0.808, 5.973, 9.474], [7.021, 0.428, 5.811]], "O": [[7.447, 4.989, 9.345], [3.606, 4.894, 6.483], [6.212, 0.489, 9.822], [4.613, 2.502, 0.9], [8.813, 10.286, 7.572], [9.226, 7.561, 5.737], [1.042, 8.744, 1.055], [7.229, 1.873, 7.805], [8.693, 4.932, 5.433], [7.307, 7.65, 9.365], [4.801, 8.897, 9.676], [9.49, 6.08, 7.714], [0.908, 4.551, 7.078], [9.71, 0.149, 1.912], [2.304, 9.631, 3.529], [0.339, 8.968, 8.494], [6.95, 7.896, 4.448], [5.038, 8.371, 2.815], [4.156, 8.028, 5.161], [1.854, 0.438, 6.599], [3.654, 3.774, 2.941], [2.533, 7.256, 3.08], [7.709, 2.591, 10.228], [6.806, 0.235, 2.807], [5.032, 5.961, 3.903], [10.542, 0.758, 9.405], [2.251, 2.946, 5.485], [9.803, 3.746, 8.808], [3.372, 1.026, 4.308], [0.432, 5.879, 4.862], [2.482, 4.201, 0.279], [6.304, 3.262, 2.813], [0.68, 1.118, 4.345], [5.211, 5.025, 1.148], [10.586, 3.513, 4.102], [8.881, 9.846, 4.053], [9.063, 9.345, 10.079], [9.126, 5.443, 2.984], [3.085, 7.921, 8.106]], "Si": [[4.986, 3.679, 1.992], [1.073, 7.546, 2.188], [8.016, 8.208, 0.092], [9.892, 4.939, 4.346], [2.366, 3.859, 6.862], [9.95, 2.092, 4.679], [2.651, 8.249, 4.415], [0.115, 7.475, 4.964], [9.738, 5.711, 1.374], [5.875, 9.661, 2.046], [8.485, 0.364, 2.961], [2.08, 1.32, 5.304], [3.098, 0.274, 2.879], [9.835, 10.043, 8.836], [6.678, 6.326, 8.684], [3.705, 1.148, 0.782], [3.804, 1.931, 8.542], [1.847, 5.698, 0.114], [8.583, 3.964, 9.945], [8.464, 6.185, 6.467], [8.312, 1.029, 6.785], [5.807, 1.357, 6.58], [0.019, 5.137, 8.317], [3.931, 7.471, 9.442], [5.447, 7.483, 4.15], [4.844, 10.424, 9.183], [6.508, 2.03, 9.321]]}}, "run_times": ["melt and quench on the learned potential PET-MAD-S 1.6 (with VASP's single points, to correct its pressure), 6 runs (98 to 101 atoms): 3,503 to 6,251 s each on 4 vCPUs (Intel Xeon).", "r²SCAN+rVV10 relaxation in VASP, 6 runs (98 to 101 atoms): 179 to 387 s each on 16 vCPUs (AMD EPYC, Intel Xeon).", "r²SCAN response to a field in VASP, 4 runs (101 atoms): 445 to 802 s each on 16 vCPUs (AMD EPYC, Intel Xeon).", "r²SCAN+rVV10 force constants in VASP, 4 runs (101 atoms): 431 to 653 s each on 16 vCPUs (AMD EPYC).", "r²SCAN+rVV10 elastic constants in VASP, 6 runs (98 to 101 atoms): 452 to 756 s each on 16 vCPUs (AMD EPYC, Intel Xeon).", "HSE06 levels in VASP, 4 runs (101 atoms): 71 to 135 s each on 16 vCPUs (AMD EPYC, Intel Xeon).", "r²SCAN optical spectrum in VASP, 4 runs (101 atoms): 410 to 621 s each on 16 vCPUs (AMD EPYC, Intel Xeon)."]}